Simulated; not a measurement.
{"formula": "Sr2ZnWO6", "space_group": "Fm-3m", "property": "Seebeck coefficient against doping and temperature", "of": {"carriers": "holes"}, "method": {"name": "Boltzmann equation at a constant relaxation time, on HSE06's bands with spin–orbit coupling, as our own script fitted them to its levels and r²SCAN's", "program": "The DFT code and BoltzTraP2 26.3.1", "known_error": "In our only tests with gaps over 1 eV in r²SCAN, on three oxides and TiCoSb, whose gaps reach 2.2 eV, it fell short of all 14 measured coefficients, typically by a third."}, "notes": ["BoltzTraP2 interpolated the bands from 115 k-points that symmetry leaves distinct, and misses further points near the edges by about 2 meV.", "Each mass is that of one parabolic band with as many holes and the same conductivity or Seebeck coefficient.", "While one sign of carrier conducts, the coefficient depends on how the relaxation time changes with energy, and not on its length. The second set of values has scattering in proportion to the density of states, which in doped crystals missed measurements by more, nearly always falling short, and sometimes had the wrong sign.", "Doping only moves the Fermi level in the static crystal's bands, which is crude at 10²¹ per cm³. Phonon drag and polarons are left out, and whether the crystal can be so doped or so heated isn't calculated.", "The remaining notes are on the crystal's structure and ground state.", "A real form can lie above another if it is made at high pressure or temperature. DFT can also misrank two forms, as r²SCAN puts rutile above anatase, and hcp Co above bcc.", "In a wide-gap oxide of Ti, V, Nb, Ta, Mo or W, the gap in r²SCAN is typically 0 to 15% below the measured edge of absorption, by our tests.", "With spin–orbit coupling a gap in r²SCAN is usually too narrow, so it needn't be nearer the real one than the gap without."], "caution": "Some of these results are doubtful; see the notes after them.", "structure": {"cell": {"a": 7.944}, "sites": [["Sr", "8c", 0.25, 0.25, 0.25], ["Zn", "4a", 0, 0, 0], ["W", "4b", 0.5, 0.5, 0.5], ["O", "24e", 0.2594, 0, 0]], "relaxed_in": "r²SCAN", "starting_structure": "a calculated one from the Materials Project"}, "values": {"net_doping_per_cm3": [1e+18, 1e+19, 1e+20, 1e+21], "seebeck_coefficient_microvolt_per_K": {"300 K": [650, 454, 274, 135], "600 K": [784, 586, 390, 205], "900 K": [838, 640, 442, 248]}, "seebeck_coefficient_with_scattering_by_density_of_states_microvolt_per_K": {"300 K": [524, 328, 148, 61], "600 K": [667, 469, 276, 119], "900 K": [747, 549, 353, 173]}, "conductivity_over_relaxation_time_1e18_per_ohm_m_s": {"300 K": [0.032, 0.32, 3.1, 29], "600 K": [0.027, 0.27, 2.7, 25], "900 K": [0.022, 0.22, 2.2, 21]}, "fermi_level_below_the_valence_band_top_eV": {"300 K": [-0.12, -0.06, 0.01, 0.1], "600 K": [-0.32, -0.2, -0.08, 0.06], "900 K": [-0.55, -0.37, -0.19, 0.0]}, "conductivity_mass_in_electron_masses": {"300 K": [0.87, 0.88, 0.9, 0.98], "600 K": [1.1, 1.1, 1.1, 1.1], "900 K": [1.3, 1.3, 1.3, 1.3]}, "seebeck_mass_in_electron_masses": {"300 K": [3.4, 3.4, 3.8, 5.3], "600 K": [4.7, 4.7, 4.8, 5.0], "900 K": [4.8, 4.8, 4.8, 4.8]}, "highest_power_factor_over_relaxation_time_1e10_W_per_m_K2_s": {"300 K": 53, "600 K": 110, "900 K": 130}, "doping_at_that_power_factor_per_cm3": {"300 K": 1e+21, "600 K": 1e+21, "900 K": 1e+21}, "seebeck_coefficient_at_that_power_factor_microvolt_per_K": {"300 K": 135, "600 K": 205, "900 K": 248}, "gap_of_these_bands_eV": 4.38}, "ground_state": {"method": "r²SCAN", "program": "dft", "energy_above_hull_meV_per_atom": 12, "magnetic_order": "none"}, "notes_on_the_results": {"notes": ["The bands are r²SCAN's, corrected by a fit to HSE06's own levels at 38 k-points. Near the edges the fit misses a point that is left out of it by about 7 meV, on average.", "The bands have a gap of 4.38 eV, against a gap of 3.17 eV in r²SCAN with spin–orbit coupling.", "Within 0.3 eV of their top, the valence bands have maxima at L (4 valleys), at Γ (one valley, shared by 2 bands, 0.13 eV lower), at Γ (one valley, 0.15 eV lower) and at L (4 valleys, 0.19 eV lower). Valleys with a barrier of under 15 meV between them count as one.", "The highest power factor is sought among the dopings of 10¹⁷ to 10²¹ per cm³ that give the coefficient the carriers' own sign, and leave the Fermi level within 0.5 eV of the gap. At 300, 600 and 900 K it is still rising at one of those limits.", "The remaining notes are on the crystal's structure and ground state.", "The crystal lies 12 meV per atom above another structure of this formula, a measured one (COD 1563083) in space group P2_1/c."]}, "run_times": {"this_property": ["r²SCAN+SOC single point with band energies, 4 runs (10 atoms, 4×4×4 k-mesh): from 14 s (bands at 8 k-points) to 17 s (bands at 20 k-points) on 4 vCPUs (AMD EPYC), summing to 62 s.", "r²SCAN+SOC single point with band energies (10 atoms, 4×4×4 k-mesh, bands at 96 k-points): 19 s on 16 vCPUs (AMD EPYC).", "Gaussian-process model of a hybrid's correction to the bands, 3 runs: 1 to 2 s each on 4 vCPUs (AMD EPYC), summing to 5 s.", "HSE06+SOC single point with band energies, 2 runs (10 atoms, 4×4×4 k-mesh, light settings): 58 s (bands at 18 k-points) and 68 s (bands at 12 k-points) on 16 vCPUs.", "BoltzTraP2, band interpolation and Boltzmann transport (10 atoms, 9 bands, 115 irreducible k-points): 8 s on 4 vCPUs (AMD EPYC).", "BoltzTraP2, band interpolation and search for valleys (10 atoms, 9 bands, 115 irreducible k-points): 4 s on 4 vCPUs (AMD EPYC).", "Together these used 44 vCPU-minutes."]}}